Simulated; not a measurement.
{"formula": "Ta3W2Rh", "space_group": "P4/mmm", "property": "orbital make-up of the electronic states", "method": {"name": "r²SCAN, with Löwdin's projections of the states", "program": "our DFT code", "known_error": "In our tests on 61 crystals, our DFT code and VASP agreed within 0.05 eV on a centre and 1 point on a share nine times in ten, but another choice of orbitals often changes a share by 10 to 60% of itself, and typically moves a centre by 0.1 eV, or by 0.3 for an early metal's d and 0.7 for a metal's p."}, "notes": ["Our DFT code projects the states on free atoms' orbitals, made orthogonal by Löwdin's method, and our own script averages over energy, so counts and shares are approximate.", "A shell's centre is the mean energy of the middle 80% of its filled states, over all its element's atoms, and its marks are the means around their 10% and 90% points. Its count includes its share of the bonds, so a formally empty shell has one too.", "Energies are from the Fermi level, and states are counted down to −12 eV, or −17 for Ta 5d and W 5d. A shell may have gaps between its marks, so its centre is a mean and needn't be a level. Weight in a distant band can pull a mark far out, and the centre too.", "Densities of states are of both spins, and are converged to about 5%, except beside narrow peaks and in dips. Those at the Fermi level are averaged over about 0.1 eV, so beside a steep edge they take in its tail.", "The rest of the states lies in shells that aren't named, such as most elements' outer s, or in no orbital, as between the atoms. Most metals' empty p shells aren't projected on, so their neighbours' counts and shares take in part of that weight.", "These states are calculated without spin–orbit coupling, which would split Ta 5d and W 5d."], "structure": {"cell": {"a": 3.22, "c": 9.574}, "sites": [["Ta", "1a", 0, 0, 0], ["Ta", "2g", 0, 0, 0.3322], ["W", "2h", 0.5, 0.5, 0.1709], ["Rh", "1d", 0.5, 0.5, 0.5]], "relaxed_in": "r²SCAN", "starting_structure": "a calculated one from the Alexandria database"}, "values": {"filled_shells": {"Ta 5d": {"electrons_per_atom": 3.9, "centre_eV": -2.74, "lower_mark_eV": -5.0, "upper_mark_eV": -0.8}, "W 5d": {"electrons_per_atom": 5.1, "centre_eV": -2.36, "lower_mark_eV": -4.6, "upper_mark_eV": -0.7}, "Rh 4d": {"electrons_per_atom": 8.2, "centre_eV": -3.56, "lower_mark_eV": -5.2, "upper_mark_eV": -1.4}}, "states_at_the_fermi_level_per_eV_per_atom": 0.72, "mean_states_per_eV_per_atom_in_ranges_from_the_fermi_level": {"−1.5 to 0 eV": 0.82, "−0.3 to 0 eV": 0.58, "0 to 0.3 eV": 0.61, "0 to 1.5 eV": 0.65}, "shares_at_the_fermi_level_percent": {"W 5d": 38, "Ta 5d": 35, "Rh 4d": 14, "the rest": 12}, "states_at_the_fermi_level_per_eV_per_atom_of_its_element": {"Ta 5d": 0.5, "W 5d": 0.82, "Rh 4d": 0.62}}, "ground_state": {"method": "r²SCAN", "program": "our DFT code", "energy_above_hull_meV_per_atom": 31, "magnetic_order": "none"}, "notes_on_the_results": {"notes": ["Within 1.5 eV of the Fermi level the density of states, per eV and atom and averaged over about 0.1 eV, is highest (1.44) at the lower end of that range. Within 1.5 eV of the Fermi level it is lowest (0.34) at +1.30 eV."]}, "run_times": {"this_property": ["Our DFT code, r²SCAN single point with density of states (6 atoms, 484 k-points, 2,800-point k-mesh for the density of states): 33 s on 4 vCPUs (AMD EPYC)."]}}